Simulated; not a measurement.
{"formula": "FeNiSi2", "space_group": "Cm", "property": "orbital make-up of the electronic states", "method": {"name": "r²SCAN, with Löwdin's projections of the states", "program": "our DFT code", "known_error": "In our tests on 61 crystals, our DFT code and VASP agreed within 0.05 eV on a centre and 1 point on a share nine times in ten, but another choice of orbitals often changes a share by 10 to 60% of itself, and typically moves a centre by 0.1 eV, or by 0.3 for an early metal's d and 0.7 for a metal's p."}, "notes": ["Our DFT code projects the states on free atoms' orbitals, made orthogonal by Löwdin's method, and our own script averages over energy, so counts and shares are approximate.", "A shell's centre is the mean energy of the middle 80% of its filled states, over all its element's atoms, and its marks are the means around their 10% and 90% points. Its count includes its share of the bonds, so a formally empty shell has one too.", "Energies are from the Fermi level, and states are counted down to −12 eV, or −17 for Si 3p. A shell may have gaps between its marks, so its centre is a mean and needn't be a level. Weight in a distant band can pull a mark far out, and the centre too.", "Densities of states are of both spins, and are converged to about 5%, except beside narrow peaks and in dips. Those at the Fermi level are averaged over about 0.1 eV, so beside a steep edge they take in its tail.", "The rest of the states lies in shells that aren't named, such as most elements' outer s, or in no orbital, as between the atoms. Most metals' empty p shells aren't projected on, so their neighbours' counts and shares take in part of that weight.", "The remaining notes are on the crystal's structure and ground state.", "r²SCAN puts the magnetic metals Cr, Fe and Co too low in energy beside many of their compounds, so one that has been made can seem unstable, most of all where that element is among its competing phases.", "r²SCAN can give a metal moments that are too large, or that the real one lacks, and can choose the wrong order."], "structure": {"cell": {"a": 8.138, "b": 2.843, "c": 3.892, "beta": 105.24}, "sites": [["Fe", "2a", 0, 0, 0], ["Ni", "2a", 0.2318, 0, 0.6139], ["Si", "2a", 0.4929, 0, 0.4834], ["Si", "2a", 0.7337, 0, 0.1173]], "relaxed_in": "r²SCAN", "starting_structure": "a calculated one from the Alexandria database"}, "values": {"filled_shells": {"Fe 3d": {"electrons_per_atom": 7.2, "centre_eV": -2.19, "lower_mark_eV": -5.0, "upper_mark_eV": -0.8}, "Ni 3d": {"electrons_per_atom": 8.9, "centre_eV": -3.04, "lower_mark_eV": -5.1, "upper_mark_eV": -1.4}, "Si 3p": {"electrons_per_atom": 2.9, "centre_eV": -5.53, "lower_mark_eV": -10.3, "upper_mark_eV": -1.9}}, "states_at_the_fermi_level_per_eV_per_atom": 0.14, "mean_states_per_eV_per_atom_in_ranges_from_the_fermi_level": {"−1.5 to 0 eV": 0.69, "−0.3 to 0 eV": 0.18, "0 to 0.3 eV": 0.13, "0 to 1.5 eV": 0.38}, "shares_at_the_fermi_level_percent": {"Fe 3d": 45, "Si 3p": 22, "Ni 3d": 15, "the rest": 19}, "states_at_the_fermi_level_per_eV_per_atom_of_its_element": {"Fe 3d": 0.25, "Ni 3d": 0.081, "Si 3p": 0.06}}, "ground_state": {"method": "r²SCAN", "program": "our DFT code", "energy_above_hull_meV_per_atom": 71, "magnetic_order": "antiferromagnetic"}, "notes_on_the_results": {"notes": ["Within 1.5 eV of the Fermi level the density of states, per eV and atom and averaged over about 0.1 eV, is highest (1.21) at the lower end of that range. Within 1.5 eV of the Fermi level it is lowest (0.13) at +0.10 eV.", "The remaining notes are on the crystal's structure and ground state.", "The crystal lies 71 meV per atom above another structure of this formula, one from our own calculations in space group R3."]}, "run_times": {"this_property": ["Our DFT code, r²SCAN single point with density of states (8 atoms, 540 k-points, 3,519-point k-mesh for the density of states, spin-polarised): 69 s on 16 vCPUs (Intel Xeon)."]}}